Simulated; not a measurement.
{"formula": "MgNiCo3O8", "space_group": "R-3m", "property": "orbital make-up of the electronic states", "method": {"name": "r²SCAN+U (U = 2.4 eV on Ni and 2.3 eV on Co), with Löwdin's projections of the states", "program": "our DFT code", "known_error": "In our tests on eleven compounds of Cr to Ni, VASP's U, which acts on other orbitals than our DFT code's, gave the d states 1 to 9 points more of the valence edge, in one made the lowest empty state another band's, and moved the d states' centre up by up to 0.4 eV and the anion's p down by up to 0.6 in the five where those were compared, while another choice of orbitals often changes a share by 10 to 60% of itself."}, "notes": ["Our DFT code projects the states on free atoms' orbitals, made orthogonal by Löwdin's method, and our own script averages over energy, so counts and shares are approximate.", "A shell's centre is the mean energy of the middle 80% of its filled states, over all its element's atoms, and its marks are the means around their 10% and 90% points. Its count includes its share of the bonds, so a formally empty shell has one too.", "What a shell has below the lowest energy that is counted, as in the 2s bands of N, O and F, is left out, so its count can be short.", "Energies are from the valence-band top, and states are counted down to −12 eV. A shell may have gaps between its marks, so its centre is a mean and needn't be a level. Weight in a distant band can pull a mark far out, and the centre too.", "The U lowers the filled states of the shell that it acts on and raises the empty ones, so these figures depend on its size.", "The shares of the highest filled and the lowest empty state are means over any states that are degenerate with them. Those within 0.3 eV can differ, since a flatter band nearby can outweigh that state.", "The rest of the states lies in shells that aren't named, such as most elements' outer s, or in no orbital, as between the atoms. Most metals' empty p shells aren't projected on, so their neighbours' counts and shares take in part of that weight.", "The remaining notes are on the crystal's structure and ground state.", "In our tests on oxides, the gap in r²SCAN with a U missed measured ones by 0.5 eV on average, and was about as often too wide as too narrow.", "r²SCAN+U can choose the wrong magnetic order, or give one to a crystal that really has none."], "caution": "The crystal's structure or ground state is in some doubt; see the notes after the results.", "structure": {"cell": {"a": 5.721, "c": 14.295}, "sites": [["Mg", "3a", 0, 0, 0], ["Ni", "3b", 0, 0, 0.5], ["Co", "9e", 0.5, 0, 0], ["O", "6c", 0, 0, 0.2665], ["O", "18h", 0.1535, 0.8465, 0.5978]], "relaxed_in": "r²SCAN+U (U = 2.4 eV on Ni and 2.3 eV on Co)", "starting_structure": "a calculated one from the Materials Project"}, "values": {"filled_shells": {"Ni 3d": {"electrons_per_atom": 8.2, "centre_eV": -2.47, "lower_mark_eV": -5.3, "upper_mark_eV": -0.8}, "Co 3d": {"electrons_per_atom": 6.9, "centre_eV": -3.66, "lower_mark_eV": -6.0, "upper_mark_eV": -1.1}, "O 2p": {"electrons_per_atom": 5.0, "centre_eV": -3.12, "lower_mark_eV": -5.7, "upper_mark_eV": -0.8}}, "shares_within_0.3_eV_of_the_valence_band_top_percent": {"O 2p": 66, "Ni 3d": 21, "Co 3d": 11, "the rest": 2}, "shares_within_0.3_eV_of_the_conduction_band_bottom_percent": {"Co 3d": 80, "O 2p": 18, "Ni 3d": 1, "the rest": 2}, "shares_of_the_highest_filled_state_percent": {"O 2p": 65, "Ni 3d": 20, "Co 3d": 12, "the rest": 2}, "shares_of_the_lowest_empty_state_percent": {"Co 3d": 53, "O 2p": 40, "the rest": 7}, "other_spins_edge_below_the_valence_band_top_eV": 0.29, "other_spins_edge_above_the_conduction_band_bottom_eV": 0.14, "top_and_bottom_have_opposite_spins": true}, "ground_state": {"method": "r²SCAN+U", "program": "our DFT code", "energy_above_hull_meV_per_atom": 111, "magnetic_order": "ferrimagnetic"}, "notes_on_the_results": {"notes": ["The remaining notes are on the crystal's structure and ground state.", "Another structure of this formula, one from the Materials Project in space group R3m, lies 31 meV per atom below the crystal.", "The electrons with a U may settle in several states, and this is the lowest that a search found in this cell."]}, "run_times": {"this_property": ["Our DFT code, r²SCAN+U single point with density of states (13 atoms, 6×6×6 k-mesh, 12×12×12 k-mesh for the density of states, spin-polarised): 32 s on 16 vCPUs (AMD EPYC)."]}}